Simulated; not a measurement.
{"formula": "V2C", "space_group": "P-3m1", "property": "surface energy and work function", "of": {"face": "(0 1 -1 1)", "termination": "V, with C at 0.17 Å beneath it as cut"}, "method": {"name": "r²SCAN on a slab", "program": "dft", "known_error": "In our r²SCAN tests, work functions were 0.2 eV too low on average and up to 0.7 (37 faces of 16 crystals), and five elements' mean surface energies within 21% of measurement; compounds' are untested."}, "notes": ["The surface stress is rough: in our test on one face of a metal, it went from 0.8 to 1.9 N/m with the mesh and the thickness.", "The cut breaks 47.3 V–V (2.77 to 2.88 Å) and 13.5 V–C (2.02 Å) bonds per nm², for the two new faces together.", "The slab is bare and stoichiometric. A learned potential (PET-OMat) chose its cut and starting positions, from which r²SCAN relaxed it. A reconstruction may have been missed, and no other thickness was tried.", "The remaining notes are on the crystal's structure and ground state.", "A real form can lie above another if it is made at high pressure or temperature. DFT can also misrank two forms, as r²SCAN puts rutile above anatase, and hcp Co above bcc."], "caution": "The crystal's structure or ground state is in some doubt; see the notes after the results.", "values": {"surface_energy_J_per_m2": 2.65, "work_function_eV": 4.7, "tensile_surface_stress_averaged_over_directions_N_per_m": 2.0, "outer_atoms_move_out_from_slab_middle_A": {"V": -0.17}}, "structure": {"cell": {"a": 2.877, "c": 4.502}, "sites": [["V", "2d", "1/3", "2/3", 0.2543], ["C", "1a", 0, 0, 0]], "relaxed_in": "r²SCAN", "starting_structure": "a calculated one from the Materials Project", "slab": {"atoms": 21, "thickness_A": 15.3, "surface_cell": {"a": 2.88, "b": 5.34, "gamma": 105.6}}}, "ground_state": {"method": "r²SCAN", "program": "dft", "energy_above_hull_meV_per_atom": 12, "magnetic_order": "none"}, "notes_on_the_results": {"notes": ["The remaining notes are on the crystal's structure and ground state.", "The crystal lies 12 meV per atom above another structure of this formula, one built by analogy with a form of Nb₂C, in space group Pnma."]}, "run_times": {"this_property": ["The learned potential PET-OMat, first guess at the structure, which DFT may not use (3 atoms): 8 s on 4 vCPUs (AMD EPYC).", "The learned potential PET-OMat, screening and relaxations of candidate slabs, 3 runs (at most 112 atoms): from 26 s (1 face) to 80 s (12 faces) on 16 vCPUs, summing to 2.2 min.", "r²SCAN relaxation in a fixed cell (9 atoms, 169 k-points, cell with vacuum, 4 steps): 12 s on 4 vCPUs (AMD EPYC).", "r²SCAN relaxation in a fixed cell, 2 runs (cell with vacuum, 4 steps): 41 s (18 atoms, 104 k-points) and 2.3 min (21 atoms, 91 k-points) on 16 vCPUs (AMD EPYC).", "r²SCAN single point, 4 runs: from 4 s (3 atoms, 5,415 k-points) to 26 s (3 atoms, 6,270 k-points) on 4 vCPUs (AMD EPYC), summing to 56 s.", "r²SCAN single point, 2 runs (cell with vacuum): 27 s (18 atoms, 228 k-points) and 34 s (21 atoms, 209 k-points) on 16 vCPUs.", "Together these used 1.7 vCPU-hours.", "These runs were for 3 cuts of its faces together."]}}